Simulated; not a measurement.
{"formula": "Mn13Ge2", "space_group": "P-1", "property": "Bader charges", "method": {"name": "r²SCAN, with Bader's analysis of the density", "program": "our DFT code", "known_error": "In our tests on over 100 crystals, our DFT code's and VASP's mean charges of an element differed by 0.01 e in the median, and by about 0.3 e at most, in perchlorates, where our DFT code's match a calculation with all the electrons."}, "notes": ["Sites are numbered by element in the order of the structure's list, and are given only where an element's atoms differ by 0.05 e or more.", "A Bader charge is not an oxidation state: in a salt it's usually smaller, and in an alloy it also counts how the atoms share the space.", "Our own script averages the atoms' charges, and gives any maximum of the density on a bond between two like atoms of a non-metal or metalloid to those atoms.", "Electrons between the atoms, as in an electride, count as an atom's unless the density has a maximum there.", "The remaining notes are on the crystal's structure and ground state.", "r²SCAN can give a metal moments that are too large, or that the real one lacks, and can choose the wrong order.", "r²SCAN's large moments on Mn made several metals' volumes over 5% too large in our tests."], "caution": "The crystal's structure or ground state is in some doubt; see the notes after the results.", "values": {"mean_charges_e": {"Mn": 0.14, "Ge": -0.9}, "charges_of_unlike_sites_e": {"Mn1": 0.23, "Mn2": 0.11, "Mn3": 0.13, "Mn4": 0.13, "Mn5": 0.17, "Mn6": 0.14, "Mn7": 0.1}, "mean_basin_volumes_Å3": {"Mn": 14.1, "Ge": 19.3}}, "structure": {"cell": {"a": 6.523, "b": 6.766, "c": 7.198, "alpha": 122.34, "beta": 120.09, "gamma": 86.91}, "sites": [["Mn", "1a", 0, 0, 0], ["Mn", "2i", 0.1488, 0.4718, 0.4211], ["Mn", "2i", 0.2573, 0.9372, 0.7879], ["Mn", "2i", 0.3779, 0.4016, 1.1676], ["Mn", "2i", 0.0827, 0.7371, 0.2259], ["Mn", "2i", 0.2207, 0.2148, 0.6159], ["Mn", "2i", 0.3114, 0.6797, 0.9856], ["Ge", "2i", 0.4575, 0.1608, 0.3862]], "relaxed_in": "r²SCAN", "starting_structure": "a calculated one from the Alexandria database"}, "ground_state": {"method": "r²SCAN", "program": "our DFT code", "energy_above_hull_meV_per_atom": 51, "magnetic_order": "antiferromagnetic"}, "notes_on_the_results": {"notes": ["The remaining notes are on the crystal's structure and ground state.", "The crystal's relaxation moved far from the starting structure."]}, "run_times": {"this_property": ["Our DFT code, r²SCAN single point with Bader charges (30 atoms, 200 k-points, spin-polarised): 4.9 min on 16 vCPUs (AMD EPYC)."]}}